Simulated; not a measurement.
{"formula": "Na3ScF6", "space_group": "P2_1/c", "property": "point defect", "of": {"defect": "Co on Sc's site"}, "method": {"name": "r²SCAN supercell at one k-point, searched from several starting structures in PBEsol, corrected for its size, and set against HSE06's band edges", "program": "VASP 6.6.1, with our DFT code for the band edges and the permittivity, and pydefect 0.10.1 for the correction", "known_error": "Twenty-nine levels of Ti to Cu, nearly all in tetrahedral semiconductors, were 0.2 eV from measured ones on average, but both in gaps of over 3.5 eV were 0.8 too high; formation energies were 0.5 eV off for Schottky and Frenkel pairs, nearly all in halides, and a like calculation of neutral oxygen vacancies was 0.8 eV off."}, "notes": ["Charges from +2 to −2 were calculated, in a supercell of 80 atoms whose images lie 11.1 Å apart. There, at one mean-value k-point, away from Γ, VASP relaxed 21 defect structures with PBEsol, and then, with r²SCAN, the best at each charge that the defect held. A relaxation stops, often at its first step in the second functional, once it is predicted to gain under 4 meV more in the first or 8 meV in the second, and that gain is counted. One that runs out of steps may have up to 50 meV left. The size correction (after Kumagai and Oba) uses a static permittivity of 7 to 67 by axis.", "An electron that might trap itself beside it wasn't sought. Only the nearest neighbours are listed, so longer bonds may be left out.", "The remaining notes are on the crystal's structure and ground state.", "The gap of a halide in r²SCAN is typically 25 to 35% too narrow, by our tests."], "caution": "Some of these results are doubtful; see the notes after them.", "values": {"stable_charges": null, "transition_levels": null, "formation_energy_with_fermi_level_at_valence_band_top_eV": null, "formation_energy_with_fermi_level_in_mid_gap_eV": null}, "structure": {"cell": {"a": 5.536, "b": 5.792, "c": 9.666, "beta": 123.73}, "sites": [["Na", "2a", 0, 0, 0], ["Na", "4e", 0.221, 0.0596, 0.7399], ["Sc", "2d", 0.5, 0, 0.5], ["F", "4e", 0.1474, 0.1792, 0.4455], ["F", "4e", 0.2483, 0.7137, 0.4198], ["F", "4e", 0.3966, 0.0682, 0.2681]], "relaxed_in": "r²SCAN", "starting_structure": "a measured one from the Crystallography Open Database"}, "ground_state": {"method": "r²SCAN", "program": "our DFT code", "energy_above_hull_meV_per_atom": 0, "magnetic_order": "none"}, "notes_on_the_results": {"notes": ["The band edges are HSE06's, by our DFT code, 9.3 eV apart. Aligned by the mean electrostatic potential, HSE06's valence-band top lies 1.05 eV below r²SCAN's, and its conduction-band bottom 0.29 eV above r²SCAN's, whose gap is 7.99 eV with the supercell's settings. Unless it is said below, a deep level stays put while those edges move, so its depth changes by that edge's shift.", "The defect's levels aren't settled, since at a charge of +2, −1 and −2 a run didn't finish or didn't settle.", "The study goes on without counting those runs of the defect, so none of the numbers below is settled. That leaves no calculated state at a charge of −2, though one there may be stable. It may lie far lower, so any formation energy below may be far too high, and any charge beyond those that were calculated is a guess. As the Fermi level rises through the gap, the defect's charge goes from +2 to +1, then 0, then −1. (+2/+1) lies 0.18 eV above the valence-band top and 9.15 eV below the conduction-band bottom. (+1/0) lies 2.60 eV above the valence-band top and 6.73 eV below the conduction-band bottom. (0/−1) lies 4.84 eV above the valence-band top and 4.49 eV below the conduction-band bottom.", "At a charge of 0, it has 6 F at 1.86 Å, where Sc had 6 F at 2.02 Å. At a charge of −1, with three unpaired electrons and 93% of the atoms' spin on one Co, it has 6 F at 2.05 Å, where Sc had 6 F at 2.02 Å. At a charge of +1, with one unpaired electron and 93% of the atoms' spin on one Co, it has 6 F at 1.80 Å, where Sc had 6 F at 2.02 Å. At a charge of +2, it has 6 F at 1.78 Å, where Sc had 6 F at 2.02 Å.", "Formation energy, not settled: 0.21 eV with the Fermi level in mid-gap (−2.57 eV at the valence-band top and −4.28 eV at the conduction-band bottom), under the conditions of growth that favour the defect most, with chemical potentials, counted from the elements at 0 K, of −1.66 eV for Co and −9.62 eV for Sc, in equilibrium with solid Na₃CoF₆ from the Materials Project. Where the energy is below zero, the defect would form until it had moved the Fermi level.", "At a charge of +1 the defect can capture an electron from the conduction-band bottom, which frees 6.73 eV. Its luminescence isn't settled, since its levels aren't, so these numbers are only for information. The atoms then move, by 2.9 amu^½ Å in mass-weighted distance, and give 1.66 eV to phonons, so the emission peaks at 5.07 eV. Of that relaxation, 0.90 eV is the correction for the cell's size, mostly for the ions' polarisation beyond it. The motion and its forces are only those within the cell. By the forces that set off that motion, the phonons' mean energy is 54 meV, and so the Huang–Rhys factor is 31. That makes the band 0.71 eV wide at half its height in the cold, and 0.80 eV at 300 K. The two states' parabolas cross 3.9 eV up, which is the classical barrier to capture without light. Any error in HSE06's gap passes into these energies.", "At a charge of +2, −1 and −2 at least one starting structure didn't settle, or rearranged the whole cell, and is left out. Where Co has a partly filled d or f shell, its levels are less sure, since r²SCAN misplaces such a shell. That near the valence-band top, and at so high a charge, (+2/+1) may not lie in the gap at all, given the error of the correction for the cell's size."]}, "run_times": {"this_property": ["Our DFT code, r²SCAN single point (20 atoms, 36 k-points): 8 s on 4 vCPUs (AMD EPYC).", "Our DFT code, HSE06 single point with band energies (20 atoms, 24 k-points, bands at 8 k-points): 95 s on 16 vCPUs (AMD EPYC).", "Our DFT code, r²SCAN single point with band energies (20 atoms, 72 k-points, bands at 4 k-points): 17 s on 4 vCPUs (AMD EPYC).", "Our DFT code, r²SCAN DFPT Γ-point phonons, permittivity and Born charges with their ground state (20 atoms, 36 k-points, further k-points of its own for the field's response): 33 s on 16 vCPUs (AMD EPYC).", "pydefect, finite-size charge corrections, 13 runs: 2 to 4 s each on 4 vCPUs, summing to 30 s.", "Its runs, timed or not, include those on the perfect crystal, and any on an element, but not those behind its hull of competing phases."]}}